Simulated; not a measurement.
{"formula": "Ca2Pd6BiSb", "space_group": "C2/m", "property": "Bader charges", "method": {"name": "r²SCAN, with Bader's analysis of the density", "program": "our DFT code", "known_error": "In our tests on over 100 crystals, our DFT code's and VASP's mean charges of an element differed by 0.01 e in the median, and by about 0.3 e at most, in perchlorates, where our DFT code's match a calculation with all the electrons."}, "notes": ["A Bader charge is not an oxidation state: in a salt it's usually smaller, and in an alloy it also counts how the atoms share the space.", "Our own script averages the atoms' charges, and gives any maximum of the density on a bond between two like atoms of a non-metal or metalloid to those atoms.", "Electrons between the atoms, as in an electride, count as an atom's unless the density has a maximum there.", "The values leave out spin–orbit coupling."], "values": {"mean_charges_e": {"Ca": 1.41, "Pd": -0.48, "Bi": -0.01, "Sb": 0.08}, "mean_basin_volumes_Å3": {"Ca": 13.7, "Pd": 20.7, "Bi": 26.3, "Sb": 23.7}}, "structure": {"cell": {"a": 12.007, "b": 5.533, "c": 7.934, "beta": 130.17}, "sites": [["Ca", "4i", 0.4954, 0, 0.2464], ["Pd", "4i", 0.1919, 0, 0.4442], ["Pd", "8j", 0.2439, 0.2487, 0.8051], ["Bi", "2a", 0, 0, 0], ["Sb", "2c", 0, 0, 0.5]], "relaxed_in": "r²SCAN", "starting_structure": "a calculated one from the Alexandria database"}, "ground_state": {"method": "r²SCAN", "program": "our DFT code", "energy_above_hull_meV_per_atom": 88, "magnetic_order": "none"}, "run_times": {"this_property": ["Our DFT code, r²SCAN single point with Bader charges (10 atoms, 480 k-points): 29 s on 16 vCPUs (Intel Xeon)."]}}